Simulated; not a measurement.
{"formula": "V3MnFe2", "space_group": "Cmmm", "property": "relaxed structure and formation energy", "method": {"name": "r²SCAN", "program": "dft", "known_error": "On magnetic metals in our tests, it missed measured formation enthalpies by 0.08 eV per atom and volumes by 2% on average. Its competing phases and elements may have used any of our builds. Put on one zero, their energies agreed within 0.13 meV per atom in nine of ten, but about one magnetic run in fifty ended in another state."}, "notes": ["A learned potential took the relaxation's first steps, and DFT finished it. No distortion of lower symmetry was looked for, except any that an order of spins or orbitals brings, so the crystal may be unstable against one.", "The hull is built from a list of measured and predicted phases of these elements, in the same method. Most of those were relaxed by a learned potential and then loosely by DFT, which in a few left the potential's cell as it was.", "In our tests the cohesive energies of 22 transition metals missed by 0.4 eV per atom on average, and a compound carries its elements' errors in proportion.", "The states at the Fermi level are averaged over about 0.1 eV.", "A label such as V1 counts that element's sites, in the structure's order.", "The formation energy is relative to bcc V, antiferromagnetic δ-Mn (lower in r²SCAN than its usual form) and ferromagnetic bcc Fe.", "r²SCAN puts the magnetic metals Cr, Fe and Co too low in energy beside many of their compounds, so one that has been made can seem unstable, most of all where that element is among its competing phases. In our tests, the formation energies of CoSb, Co₂P, Zr₂Co, HfCo₂, FeGe, FeSi and Cr₃Si lay about 0.1 to 0.2 eV per atom above measured ones, but those of Pt's alloys with Cr or Fe (CrPt₃, FePt, FePt₃ and Fe₃Pt) lay about as far below.", "r²SCAN can give a metal moments that are too large, or that the real one lacks, and can choose the wrong order.", "r²SCAN's large moments on V made several metals' volumes over 5% too large in our tests."], "values": {"formation_energy_eV_per_atom": -0.12, "energy_above_hull_meV_per_atom": 28, "cohesive_energy_eV_per_atom": 4.55, "band_gap_eV": 0.0, "states_at_fermi_level_per_eV_per_atom": 0.44, "unenhanced_sommerfeld_coefficient_mJ_per_K2_per_mol_of_atoms": 1.04, "density_g_per_cm3": 6.74, "volume_Å3_per_atom": 13.12, "magnetic_order": "ferrimagnetic", "kind_of_order_is_decided_in_this_method": true, "net_moment_μB_per_formula_unit": 1.83, "dimensions_of_bonding": 3, "is_polar": false, "nearest_neighbours_Å": {"V–Fe": 2.56, "V–Mn": 2.58}, "neighbours": {"V1": "6 Fe (2 at 2.56, 2 at 2.57 and 2 at 2.58 Å), 2 Mn at 2.59 Å and 6 V (1 at 2.95, 4 at 2.96 and 1 at 3.00 Å)", "V2": "5 Fe (3 at 2.56, 1 at 2.57 and 1 at 2.58 Å), 3 Mn at 2.58 Å and 6 V at 2.94 to 3.01 Å", "Mn": "8 V (6 at 2.58 and 2 at 2.59 Å), 2 Mn at 2.96 Å and 4 Fe (2 at 2.97 and 2 at 2.98 Å)", "Fe1": "8 V (4 at 2.57 and 4 at 2.58 Å), 2 Fe at 2.97 Å and 4 Mn at 2.98 Å", "Fe2": "8 V (4 at 2.56 and 4 at 2.57 Å) and 6 Fe at 2.97 Å", "Fe3": "8 V (6 at 2.56 and 2 at 2.58 Å), 4 Fe (2 at 2.97 and 2 at 2.98 Å) and 2 Mn at 2.97 Å"}, "lowest_mixture_of_other_formulas": [{"formula": "VFe2", "space_group": "I4/mmm", "share_of_atoms": 0.4, "formation_energy_eV_per_atom": -0.127, "structure_is_by_analogy": true}, {"formula": "VMn", "space_group": "Pm-3m", "share_of_atoms": 0.333, "formation_energy_eV_per_atom": -0.224, "structure_is_from": "the Materials Project"}, {"formula": "V3Fe", "space_group": "P4/mmm", "share_of_atoms": 0.267, "formation_energy_eV_per_atom": -0.085, "structure_is_by_analogy": true}], "energy_above_that_mixture_meV_per_atom": 28}, "structure": {"cell": {"a": 4.2, "b": 12.607, "c": 5.947}, "sites": [["V", "4k", 0, 0, 0.2519], ["V", "8n", 0, 0.3342, 0.2527], ["Mn", "4i", 0, 0.1674, 0], ["Fe", "2b", 0.5, 0, 0], ["Fe", "2c", 0.5, 0, 0.5], ["Fe", "4j", 0, 0.1661, 0.5]], "relaxed_in": "r²SCAN", "before_relaxation": {"source": "a calculated one from the Alexandria database", "space_group": "Cmmm", "cell": {"a": 4.068, "b": 12.196, "c": 5.734}, "sites": [["V", "4k", 0, 0, 0.2499], ["V", "8n", 0, 0.3329, 0.2486], ["Mn", "4i", 0, 0.1661, 0], ["Fe", "2b", 0.5, 0, 0], ["Fe", "2c", 0.5, 0, 0.5], ["Fe", "4j", 0, 0.1671, 0.5]]}}, "notes_on_the_results": {"notes": ["Another structure of this formula, one from Alexandria in space group P4/mmm, lies 2 meV per atom above the crystal, which counts as a tie, and has nearly the same volume."]}, "run_times": {"relaxation_and_ground_state": ["The learned potential PET-OMat, first guess at the structure, which DFT may not use (12 atoms): 9 s on 4 vCPUs (Intel Xeon).", "r²SCAN single point (12 atoms, 72 k-points, spin-polarised): 2.0 min on 4 vCPUs (Intel Xeon).", "r²SCAN relaxation, 4 runs: from 17 s (12 atoms, 270 k-points, 6 steps) to 55 s (24 atoms, 324 k-points, spin-polarised, 4 steps) on 16 vCPUs, summing to 2.5 min.", "r²SCAN single point (12 atoms, 320 k-points, light settings): 30 s on 4 vCPUs (Intel Xeon).", "r²SCAN single point, 75 runs (spin-polarised): from 7 s to 1.7 min (both of those: 12 atoms, 320 k-points, light settings) on 16 vCPUs, summing to 38 min.", "r²SCAN single point with band energies (12 atoms, 540 k-points, bands at 244 k-points, spin-polarised): 46 s on 16 vCPUs (Intel Xeon).", "Together these used 11 vCPU-hours."]}}